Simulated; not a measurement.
{"material": "amorphous SiO₂/largely crystalline HfO₂ with an oxide layer of 75% Ra and 25% Ta", "family": "dipole layers between amorphous silica and largely crystalline hafnia", "design": {"dopant": "Ra", "codopant": "Ta", "share": 25}, "added_cations_1e14_per_cm2": {"Ra": 5.44, "Ta": 1.81}, "method": "Learned potentials made this structure. NEP89 quenched the two films, and PET-MAD relaxed them, and then, with every mass set to 25 u, melted the middle of the stack at 5000 K, held it at 3200 K for 4.5 ps, cooled it to 1400 K in 9 ps and then to 100 K, and relaxed it. r²SCAN at 500 eV (PAW, Γ point, dipole correction) then relaxed it for up to 12 steps, towards 0.12 eV/Å. Atoms tagged 0 stayed where the potentials put them, and those tagged 2 moved as one body. The undoped stacks' and crystalline oxides' values were calculated beforehand in the DFT code, with the same PAW files. A threshold shift is the vacuum step of a blank, which is the same stack with a layer of HfO₂, less this stack's.", "check_against_measurements": "This method missed its check: for six elements, differences between mean shifts were 0.32 V off, where 0.25 was allowed and predicting no change gives 0.44. That supports a large change's direction, and not its size. The other quantities are unchecked. No measured shift was compared for Ra.", "limits": "There is no silicon channel, gate metal or fixed charge, and the layer was put at the interface by hand. The potentials have no explicit long-range electrostatics. PET-MAD's energies favour large dipoles more than r²SCAN's do, so it probably exaggerates differences between layers. The slab's free faces can set its gap. The melt's height is fixed by an assumed volume for each oxide, which the added thickness mostly repeats.", "note": "This is one small glass. Its step scatters from glass to glass by 0.6 to 1.2 V, depending on the layer, so only the mean of many is a prediction. A state's shares are as the DFT code divides it among the atoms, and another division would give other shares.", "zero_of_the_shifts": "The blank only adds HfO₂ to HfO₂, which should shift nothing, yet its vacuum step lies 0.26 ± 0.05 V from that of the stack with no layer, for an unknown cause. So the zero of these shifts is unsure by about that much, and those from the blank were mostly more negative than the measured ones.", "threshold_shift_of_all_cells_V": {"mean": -0.951, "standard_error": 0.089, "cells": 128, "mean_from_the_stack_with_no_layer": -0.686}, "r2SCAN": {"vacuum_step_hafnia_less_silica_eV": -0.309, "slab_gap_eV": 4.299, "highest_filled_state_shares": {"Si": 0.0, "O": 0.95, "Hf": 0.04, "Ra": 0.0, "Ta": 0.0}, "lowest_empty_state_shares": {"Si": 0.11, "O": 0.68, "Hf": 0.05, "Ra": 0.1, "Ta": 0.06}, "threshold_shift_V": -1.833, "largest_force_left_eV_per_angstrom": 1.47, "dopants": {"Ra": {"effective_coordination_number": 6.35, "oxygen_bond_angstrom": 2.813, "share_of_its_oxygens_on_Si": 0.32, "share_of_its_oxygens_on_Hf": 0.76}, "Ta": {"effective_coordination_number": 4.26, "oxygen_bond_angstrom": 1.875, "share_of_its_oxygens_on_Si": 0.25, "share_of_its_oxygens_on_Hf": 0.38}}, "Si_O_Si_bridges": 42, "oxygens_on_one_Si": 12, "O_O_bonds": 0}, "structure_from_the_learned_potentials": {"cell_angstrom": [10.5, 10.5, 30.0], "elements": "Si Si O O O Si O Si Si O O Si O O Si O O O O O O Si O O Si Si Si Si O O O Si O O O O Si O Si O O O O O Si O O O Si O O Si O Si O O Si O O O Si O Si O O O O O Si O Si O Hf O Hf O O O O O O O O O Hf Hf Hf Hf O O O O O O O Hf Hf Hf O O O O O Hf Hf O O O O Hf O Hf O O O Hf O Hf Hf O Hf O O Hf O O O O Hf Hf Hf O Hf O O O O O Hf O Hf O O O O Ra O O Ra Ra O O O O O Ra O O Ra Ta O Ra Ta", "tags": "1101001110111000010010110100001001100010000000110111110001011111001110111111111111212121212221121122212222212222121221221212122121211121211112221111111111111111111", "positions_angstrom": [[9.473, 6.059, 11.121], [5.696, 7.517, 9.476], [6.332, 1.3, 5.177], [4.941, 3.59, 13.125], [5.314, 8.679, 8.384], [4.929, 1.329, 6.03], [3.881, 2.294, 11.014], [7.68, 3.779, 10.492], [8.033, 10.368, 14.686], [9.841, 3.925, 6.904], [6.094, 3.645, 10.735], [0.088, 3.655, 15.4], [0.887, 3.619, 11.425], [1.359, 10.039, 5.423], [8.41, 9.022, 7.371], [3.289, 8.158, 5.604], [5.456, 6.79, 6.4], [10.226, 5.412, 9.851], [3.045, 9.826, 7.616], [9.927, 9.384, 6.942], [4.464, 6.59, 10.006], [8.284, 3.799, 7.366], [4.165, 10.437, 9.942], [9.752, 2.661, 16.288], [10.483, 0.13, 6.069], [8.628, 5.473, 16.581], [7.74, 1.018, 5.951], [6.879, 6.454, 7.095], [4.402, 2.863, 6.111], [0.426, 1.409, 6.939], [8.115, 5.148, 11.308], [3.821, 6.833, 6.383], [3.861, 0.31, 5.34], [6.146, 1.403, 12.178], [8.43, 1.069, 13.525], [8.003, 7.577, 6.766], [0.567, 2.962, 7.33], [3.082, 6.84, 7.861], [0.872, 4.223, 9.927], [7.867, 2.301, 6.938], [8.279, 9.181, 8.963], [9.19, 0.723, 5.197], [6.716, 6.516, 8.714], [3.444, 5.372, 5.756], [4.472, 10.071, 8.39], [1.948, 3.514, 6.756], [3.624, 0.326, 12.591], [8.142, 10.236, 11.314], [2.856, 9.693, 5.986], [0.117, 3.368, 13.781], [8.347, 2.439, 11.197], [3.429, 5.776, 9.026], [6.551, 8.183, 10.698], [7.769, 1.158, 12.028], [8.104, 3.951, 8.957], [0.556, 2.949, 8.948], [3.469, 4.04, 6.706], [1.693, 3.629, 15.853], [7.447, 10.14, 6.733], [9.746, 5.094, 15.415], [5.217, 2.761, 11.775], [1.684, 0.633, 10.973], [0.83, 4.484, 12.795], [2.228, 4.879, 13.456], [3.98, 4.497, 8.211], [5.157, 0.792, 7.564], [2.198, 5.149, 9.834], [9.068, 7.643, 11.049], [3.236, 0.77, 11.012], [7.414, 4.981, 6.67], [8.046, 8.829, 10.504], [10.374, 5.796, 12.466], [7.23, 5.919, 20.872], [0.694, 4.065, 19.796], [7.507, 1.981, 20.609], [4.634, 5.039, 15.866], [5.232, 7.704, 16.636], [3.871, 0.241, 17.668], [8.928, 2.015, 18.759], [9.247, 5.429, 20.793], [7.003, 6.457, 18.979], [5.637, 2.602, 21.135], [2.402, 9.596, 24.815], [5.411, 5.25, 21.092], [2.4, 2.912, 23.289], [3.641, 3.943, 14.611], [5.9, 8.161, 23.295], [0.78, 5.784, 20.933], [4.15, 6.758, 22.809], [1.559, 0.168, 20.587], [9.402, 9.592, 24.819], [7.65, 9.28, 23.002], [2.4, 1.536, 24.762], [7.774, 6.806, 16.294], [1.276, 0.732, 16.143], [4.152, 0.247, 24.386], [4.168, 6.953, 20.572], [2.728, 1.79, 17.075], [2.401, 6.786, 24.764], [0.651, 9.279, 22.999], [0.654, 6.759, 22.808], [3.921, 2.857, 18.5], [0.65, 4.029, 22.996], [5.901, 2.913, 23.289], [7.652, 0.245, 24.388], [2.398, 4.344, 24.816], [7.649, 6.76, 22.808], [2.461, 8.073, 21.19], [4.15, 1.508, 22.805], [7.651, 5.496, 24.388], [0.653, 1.508, 22.803], [9.401, 2.912, 23.289], [3.92, 2.161, 15.443], [5.902, 4.341, 24.818], [2.172, 8.164, 16.963], [4.15, 5.496, 24.39], [7.652, 1.508, 22.805], [0.651, 8.922, 20.26], [0.652, 5.495, 24.387], [9.401, 6.783, 24.762], [0.881, 2.005, 20.522], [4.151, 4.03, 23.001], [2.775, 5.363, 20.75], [9.401, 8.162, 23.293], [6.728, 0.577, 19.528], [4.154, 9.282, 22.998], [9.401, 1.532, 24.758], [9.46, 2.585, 21.164], [2.402, 8.162, 23.292], [4.156, 3.865, 20.244], [0.652, 0.247, 24.385], [5.952, 7.815, 21.151], [9.265, 4.014, 19.216], [9.493, 8.404, 21.152], [5.9, 9.59, 24.823], [5.349, 8.629, 13.179], [9.402, 4.342, 24.816], [2.615, 2.74, 21.141], [10.201, 0.913, 17.38], [6.417, 0.209, 14.877], [5.856, 5.943, 17.354], [5.902, 1.53, 24.756], [7.652, 4.03, 22.999], [5.898, 6.781, 24.764], [4.112, 8.334, 19.007], [7.09, 6.849, 13.713], [10.295, 9.803, 18.636], [9.575, 5.452, 17.884], [1.962, 5.722, 17.558], [6.353, 2.02, 17.053], [0.772, 7.044, 19.469], [8.434, 8.998, 14.027], [8.672, 0.154, 16.153], [7.354, 4.454, 16.843], [1.212, 1.868, 18.485], [0.758, 0.429, 13.343], [3.728, 9.615, 15.247], [7.376, 3.904, 19.876], [7.868, 8.852, 18.734], [3.793, 8.864, 17.174], [4.432, 5.573, 18.775], [4.231, 0.172, 20.509], [4.821, 10.146, 13.899]]}, "structure_after_r2SCAN": {"cell_angstrom": [10.5, 10.5, 30.0], "elements": "Si Si O O O Si O Si Si O O Si O O Si O O O O O O Si O O Si Si Si Si O O O Si O O O O Si O Si O O O O O Si O O O Si O O Si O Si O O Si O O O Si O Si O O O O O Si O Si O Hf O Hf O O O O O O O O O Hf Hf Hf Hf O O O O O O O Hf Hf Hf O O O O O Hf Hf O O O O Hf O Hf O O O Hf O Hf Hf O Hf O O Hf O O O O Hf Hf Hf O Hf O O O O O Hf O Hf O O O O Ra O O Ra Ra O O O O O Ra O O Ra Ta O Ra Ta", "tags": "1101001110111000010010110100001001100010000000110111110001011111001110111111111111212121212221121122212222212222121221221212122121211121211112221111111111111111111", "positions_angstrom": [[9.472, 6.045, 11.021], [5.693, 7.517, 9.486], [6.332, 1.3, 5.177], [4.992, 3.665, 13.253], [5.314, 8.679, 8.384], [4.929, 1.329, 6.03], [3.905, 2.089, 11.405], [7.674, 3.711, 10.502], [8.146, 10.275, 14.675], [9.841, 3.925, 6.904], [6.086, 3.57, 10.789], [-0.31, 3.728, 15.411], [0.805, 3.651, 11.421], [1.359, 10.039, 5.423], [8.41, 9.022, 7.371], [3.289, 8.158, 5.604], [5.456, 6.79, 6.4], [10.24, 5.439, 9.745], [3.045, 9.826, 7.616], [9.927, 9.384, 6.942], [4.456, 6.592, 9.998], [8.284, 3.799, 7.366], [4.12, 10.484, 9.888], [9.309, 2.7, 16.226], [10.483, 0.13, 6.069], [8.215, 5.525, 16.697], [7.74, 1.018, 5.951], [6.879, 6.454, 7.095], [4.402, 2.863, 6.111], [0.426, 1.409, 6.939], [8.148, 5.101, 11.26], [3.821, 6.833, 6.383], [3.861, 0.31, 5.34], [6.298, 1.487, 12.321], [8.556, 0.972, 13.565], [8.003, 7.577, 6.766], [0.567, 2.962, 7.33], [3.082, 6.84, 7.861], [0.857, 4.226, 9.932], [7.867, 2.301, 6.938], [8.279, 9.181, 8.963], [9.19, 0.723, 5.197], [6.716, 6.516, 8.714], [3.444, 5.372, 5.756], [4.472, 10.071, 8.39], [1.948, 3.514, 6.756], [4.116, -0.336, 12.425], [8.088, 10.185, 11.365], [2.856, 9.693, 5.986], [-0.172, 3.56, 13.788], [8.411, 2.391, 11.159], [3.423, 5.772, 9.034], [6.518, 8.19, 10.718], [7.874, 1.151, 12.093], [8.104, 3.951, 8.957], [0.556, 2.949, 8.948], [3.469, 4.04, 6.706], [1.243, 3.79, 16.0], [7.447, 10.14, 6.733], [9.218, 5.131, 15.428], [5.28, 2.728, 11.961], [1.817, 0.311, 11.475], [0.709, 4.493, 12.801], [2.11, 4.873, 13.459], [3.98, 4.497, 8.211], [5.157, 0.792, 7.564], [2.194, 5.14, 9.83], [9.047, 7.622, 10.96], [3.34, 0.539, 11.232], [7.414, 4.981, 6.67], [8.017, 8.828, 10.502], [10.369, 5.882, 12.378], [6.592, 6.09, 20.971], [0.02, 4.22, 19.823], [6.859, 2.153, 20.703], [4.393, 5.193, 15.924], [4.887, 7.968, 17.028], [3.395, 0.364, 17.665], [8.596, 2.207, 18.837], [8.598, 5.563, 20.88], [6.594, 6.603, 19.085], [4.982, 2.739, 21.246], [1.726, 9.766, 24.895], [4.772, 5.418, 21.188], [1.724, 3.082, 23.37], [3.555, 4.068, 14.601], [5.224, 8.331, 23.376], [0.119, 5.893, 21.003], [3.474, 6.928, 22.89], [0.86, 0.349, 20.691], [8.726, 9.762, 24.9], [6.974, 9.45, 23.083], [1.724, 1.706, 24.842], [7.281, 6.774, 16.333], [0.895, 0.82, 16.23], [3.476, 0.417, 24.467], [3.484, 7.12, 20.646], [2.294, 2.023, 17.13], [1.725, 6.956, 24.845], [-0.025, 9.45, 23.08], [-0.023, 6.929, 22.889], [3.397, 3.043, 18.572], [-0.026, 4.2, 23.077], [5.224, 3.083, 23.37], [6.976, 0.416, 24.468], [1.722, 4.515, 24.896], [6.973, 6.93, 22.889], [1.825, 8.265, 21.301], [3.473, 1.679, 22.886], [6.975, 5.666, 24.469], [-0.023, 1.678, 22.884], [8.725, 3.082, 23.37], [3.59, 2.384, 15.569], [5.226, 4.511, 24.899], [1.766, 8.289, 16.55], [3.474, 5.666, 24.471], [6.976, 1.678, 22.885], [0.006, 9.08, 20.37], [-0.025, 5.666, 24.468], [8.725, 6.953, 24.843], [0.196, 2.19, 20.549], [3.475, 4.2, 23.082], [2.138, 5.523, 20.762], [8.725, 8.332, 23.374], [6.187, 0.818, 19.491], [3.478, 9.452, 23.078], [8.725, 1.702, 24.838], [8.786, 2.758, 21.272], [1.726, 8.332, 23.373], [3.547, 4.016, 20.341], [-0.024, 0.417, 24.466], [5.248, 8.009, 21.189], [8.572, 4.226, 19.218], [8.817, 8.6, 21.236], [5.224, 9.76, 24.904], [5.124, 7.643, 13.58], [8.725, 4.513, 24.897], [1.938, 2.927, 21.204], [9.808, 1.062, 17.46], [6.5, -0.306, 14.553], [5.411, 6.08, 17.498], [5.226, 1.7, 24.837], [6.975, 4.2, 23.08], [5.222, 6.951, 24.845], [3.112, 8.39, 19.009], [7.512, 6.732, 13.789], [9.786, 9.912, 18.665], [9.242, 5.635, 17.914], [1.438, 5.943, 17.659], [6.047, 2.003, 16.981], [0.142, 7.199, 19.61], [8.924, 8.952, 14.225], [8.325, 0.194, 16.236], [7.08, 4.467, 17.26], [0.807, 1.99, 18.557], [1.094, -0.63, 13.939], [3.598, 9.663, 15.237], [6.714, 4.022, 19.963], [7.309, 9.027, 18.649], [3.275, 9.0, 17.208], [3.946, 5.775, 18.856], [3.558, 0.33, 20.551], [4.894, 9.396, 13.913]]}, "run_times": ["melt and quench of 2 cells with the learned potential PET-MAD, 64 runs (163 atoms): 2,093 to 5,482 s each on 4 vCPUs (AMD EPYC, Intel Xeon).", "r²SCAN relaxation, 128 runs (163 atoms): 359 to 2,235 s each on 16 vCPUs (AMD EPYC, Intel Xeon).", "HSE06 single point, 4 runs (163 atoms): 521 to 1,198 s each on 16 vCPUs (AMD EPYC, Intel Xeon)."]}